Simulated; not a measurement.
{"formula": "CaCoZn11", "space_group": "C2/m", "property": "electric field gradients and quadrupole couplings", "method": {"name": "r²SCAN", "program": "dft", "known_error": "In our tests on 74 crystals, none a known magnet or with a U, 83 quadrupole couplings lay typically 10% from the measured ones, but small ones can be far off, and in four salts with nearly degenerate d orbitals Fe's Mössbauer splittings were mostly 1.6 to 3 times too large."}, "notes": ["The gradients are for atoms at rest. Vzz is the tensor's principal value of largest size. A coupling is the size of eQVzz/h, for the isotope's tabulated quadrupole moment Q (Stone, IAEA, INDC(NDS)-0833, 2021). A site's number counts its element's sites in the structure's order.", "At Ca, Zn1, Zn2, Zn3 and Zn4, a coarser mesh of k-points may change the gradient by up to a quarter, or by 0.04 × 10²¹ V/m² where it is small.", "The gradients are those of the magnetic state, whose order, uneven filling of the orbitals or slight distortion can give a site a gradient or an asymmetry that the structure's symmetry forbids. Where it makes a site's atoms differ, the largest is given. An NQR line leaves out the hyperfine field of that order, which would split it.", "The remaining notes are on the crystal's structure and ground state.", "r²SCAN puts the magnetic metals Cr, Fe and Co too low in energy beside many of their compounds, so one that has been made can seem unstable, most of all where that element is among its competing phases.", "r²SCAN can give a metal moments that are too large, or that the real one lacks, and can choose the wrong order."], "caution": "Some of these results are doubtful; see the notes after them.", "structure": {"cell": {"a": 5.007, "b": 12.504, "c": 6.703, "beta": 112.04}, "sites": [["Ca", "2a", 0, 0, 0], ["Co", "2d", 0, 0.5, 0.5], ["Zn", "2c", 0, 0, 0.5], ["Zn", "4e", 0.25, 0.25, 0], ["Zn", "8j", 0.103, 0.3908, 0.2243], ["Zn", "8j", 0.1971, 0.1726, 0.3588]], "relaxed_in": "r²SCAN", "starting_structure": "a calculated one from the Alexandria database"}, "values": {"sites": {"Ca": {"Vzz_1e21_V_per_m2": -1.46, "asymmetry": 0.49, "isotope": "43Ca", "quadrupole_coupling_size_MHz": 1.44, "highest_NQR_line_MHz": 0.301}, "Co": {"Vzz_1e21_V_per_m2": -0.72, "asymmetry": 0.8, "Vzz_axis": "at 63° to its shortest bond (to Zn)", "isotope": "59Co", "quadrupole_coupling_size_MHz": 7.34, "highest_NQR_line_MHz": 1.47}, "Zn1": {"Vzz_1e21_V_per_m2": -5.73, "asymmetry": 0.3, "isotope": "67Zn", "quadrupole_coupling_size_MHz": 16.9, "highest_NQR_line_MHz": 4.99}, "Zn2": {"Vzz_1e21_V_per_m2": 1.08, "asymmetry": 0.24, "isotope": "67Zn", "quadrupole_coupling_size_MHz": 3.2, "highest_NQR_line_MHz": 0.949}, "Zn3": {"Vzz_1e21_V_per_m2": -3.78, "asymmetry": 0.62, "isotope": "67Zn", "quadrupole_coupling_size_MHz": 11.2, "highest_NQR_line_MHz": 3.15}, "Zn4": {"Vzz_1e21_V_per_m2": 3.07, "asymmetry": 0.91, "isotope": "67Zn", "quadrupole_coupling_size_MHz": 9.04, "highest_NQR_line_MHz": 2.43}}}, "ground_state": {"method": "r²SCAN", "program": "dft", "energy_above_hull_meV_per_atom": 50, "magnetic_order": "antiferromagnetic"}, "notes_on_the_results": {"notes": ["At Co, a coarser mesh of k-points changes the gradient by 24%.", "By Löwdin's projections, Co's d orbitals hold 8.12 electrons, and dxy + dx²−y² − (dxz + dyz)/2 − dz² is −0.03, with z along the axis of Vzz. These counts move charge from anions to cations, so they compare only between sites with like neighbours, and to about 0.03 electron. A positive imbalance makes Vzz more positive, but uneven p orbitals, which aren't counted, often outweigh it.", "Where the asymmetry is near 1, Vzz's sign and axis say little."]}, "run_times": {"this_property": ["r²SCAN single point with electric field gradients, 2 runs (26 atoms, spin-polarised): 60 s (144 k-points) and 1.7 min (252 k-points) on 16 vCPUs (AMD EPYC).", "r²SCAN single point (26 atoms, 240 k-points, spin-polarised): 2.1 min on 16 vCPUs (AMD EPYC).", "Together these used 78 vCPU-minutes."]}}